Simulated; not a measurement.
{"formula": "Tl3ScSe3", "space_group": "P2_1/m", "property": "electric field gradients and quadrupole couplings", "method": {"name": "r²SCAN+rVV10", "program": "dft", "known_error": "In our tests on 74 crystals, 83 quadrupole couplings of various elements lay typically 10% from the measured ones, and within 25% four times in five, though small ones can be far off."}, "notes": ["The gradients are for atoms at rest. Vzz is the tensor's principal value of largest size. A coupling is the size of eQVzz/h, for the isotope's tabulated quadrupole moment Q (Stone, IAEA, INDC(NDS)-0833, 2021). A site's number counts its element's sites in the structure's order.", "Spin–orbit coupling is left out, which can move the gradients at and beside Tl. In our tests it moved some heavy elements' by next to nothing, and Bi's in Bi₂Se₃ by over half.", "We haven't compared a gradient at Tl1, Tl2 and Tl3 with measurement, so the known error doesn't cover it.", "The remaining notes are on the crystal's structure and ground state.", "Without spin–orbit coupling, a narrow gap in r²SCAN+rVV10 of a compound of Sb, Te, Hg or Tl can be too wide as well as too narrow.", "With spin–orbit coupling a gap in r²SCAN+rVV10 is usually too narrow, so it needn't be nearer the real one than the gap without."], "caution": "Some of these results are doubtful; see the notes after them.", "structure": {"cell": {"a": 8.65, "b": 4.009, "c": 11.694, "beta": 93.85}, "sites": [["Tl", "2e", 0.109, 0.25, 0.3487], ["Tl", "2e", 0.1594, 0.25, 0.8617], ["Tl", "2e", 0.6674, 0.25, 0.8821], ["Sc", "2e", 0.6113, 0.25, 0.3842], ["Se", "2e", 0.1733, 0.25, 0.6049], ["Se", "2e", 0.5875, 0.25, 0.1519], ["Se", "2e", 0.6032, 0.25, 0.6148]], "relaxed_in": "r²SCAN+rVV10", "starting_structure": "a calculated one from the Alexandria database"}, "values": {"sites": {"Tl1": {"Vzz_1e21_V_per_m2": -7.5, "asymmetry": 0.81}, "Tl2": {"Vzz_1e21_V_per_m2": -13.2, "asymmetry": 0.02}, "Tl3": {"Vzz_1e21_V_per_m2": -12.1, "asymmetry": 0.18}, "Sc": {"Vzz_1e21_V_per_m2": -0.54, "asymmetry": 0.91, "Vzz_axis": "towards a neighbouring Se", "isotope": "45Sc", "quadrupole_coupling_size_MHz": 2.88, "highest_NQR_line_MHz": 0.562}, "Se1": {"Vzz_1e21_V_per_m2": 8.66, "asymmetry": 0.07}, "Se2": {"Vzz_1e21_V_per_m2": -8.93, "asymmetry": 0.7}, "Se3": {"Vzz_1e21_V_per_m2": 2.3, "asymmetry": 0.84}}}, "ground_state": {"method": "r²SCAN+rVV10", "program": "dft", "energy_above_hull_meV_per_atom": 5, "magnetic_order": "none"}, "notes_on_the_results": {"notes": ["Where the asymmetry is near 1, Vzz's sign and axis say little."]}, "run_times": {"this_property": ["r²SCAN+rVV10 single point with electric field gradients (14 atoms, 100 k-points): 12 s on 16 vCPUs (Intel Xeon)."]}}